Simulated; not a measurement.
{"formula": "SnSe", "space_group": "Pnma", "property": "point defect", "of": {"defect": "As on Se's site"}, "method": {"name": "r²SCAN+rVV10 supercell at one k-point, searched from several starting structures in PBEsol, corrected for its size, and set against HSE06's band edges", "program": "VASP 6.6.1, with our DFT code for the band edges and the permittivity, and pydefect 0.10.1 for the correction", "known_error": "Twenty-four acceptors' levels were 0.26 eV from measured ones on average, and mostly too deep; formation energies were 0.5 eV off for Schottky and Frenkel pairs, nearly all in halides, and a like calculation of neutral oxygen vacancies was 0.8 eV off."}, "notes": ["Charges from +1 to −1 were calculated, in a supercell of 48 atoms whose images lie 10.0 Å apart. There, at one mean-value k-point, away from Γ, VASP relaxed nine defect structures with PBEsol, and then, with r²SCAN+rVV10, the best at each charge that the defect held. A relaxation stops, often at its first step in the second functional, once it is predicted to gain under 4 meV more in the first or 8 meV in the second, and that gain is counted. One that runs out of steps may have up to 50 meV left. The size correction (after Kumagai and Oba) uses a static permittivity of 26 to 37 by axis.", "Only the nearest neighbours are listed, so longer bonds may be left out."], "caution": "The crystal's structure or ground state is in some doubt; see the notes after the results.", "structure": {"cell": {"a": 11.528, "b": 4.121, "c": 4.577}, "sites": [["Sn", "4c", 0.1179, 0.25, 0.1162], ["Se", "4c", 0.3536, 0.25, 0.0145]], "relaxed_in": "r²SCAN+rVV10", "starting_structure": "a calculated one from the Open Quantum Materials Database"}, "values": {"host_band_gap_eV": 1.04, "stable_charges": [0, -1], "transition_levels": [{"charges": "0/-1", "above_valence_band_eV": 0.14, "below_conduction_band_eV": 0.91}], "formation_energy_with_fermi_level_at_valence_band_top_eV": {"+1": 1.01, "0": 0.76, "-1": 0.9}, "formation_energy_with_fermi_level_in_mid_gap_eV": 0.38, "growth_for_these_energies": {"favours_the_defect": "most", "chemical_potentials_from_elements_at_0_K_eV": {"As": -0.03, "Se": -0.81}, "in_equilibrium_with": ["solid SnAs from the Materials Project"]}, "unpaired_electrons": {"0": 1, "-1": 0}}, "ground_state": {"method": "r²SCAN+rVV10", "program": "our DFT code", "energy_above_hull_meV_per_atom": 0, "magnetic_order": "none"}, "notes_on_the_results": {"notes": ["Aligned by the mean electrostatic potential, HSE06's valence-band top lies 0.12 eV below r²SCAN+rVV10's, and its conduction-band bottom 0.06 eV above r²SCAN+rVV10's, whose gap is 0.87 eV with the supercell's settings. These values leave out spin–orbit coupling, which narrows the ground state's gap by 0.03 eV. Unless it is said below, a deep level stays put while those edges move, so its depth changes by that edge's shift.", "No positive state was found to be stable in the gap (though the crossing (+1/0) lies only 0.24 eV inside the valence band). At a charge of 0 the hole has a wide orbital made of the band's own states, so that hole's energy is counted from the valence-band top, and moves with it from r²SCAN to HSE06.", "At a charge of −1, it has 6 Sn at 2.71 to 3.31 Å, where Se had 6 Sn at 2.76 to 3.48 Å. At a charge of 0, with one unpaired electron and 37% of the atoms' spin on one As, five Se and one Sn, it has 6 Sn at 2.72 to 3.30 Å, where Se had 5 Sn at 2.76 to 3.46 Å.", "At a charge of +1 it or the atoms near it can rearrange, but the best such structure that was found misses being stable by 0.24 eV where it comes nearest: it has 1 Se at 2.56 Å and 3 Sn at 2.73 to 2.83 Å, where Se had 3 Sn at 2.77 Å, and lies 0.6 Å off the site, and one Se atom has moved 0.7 Å towards the defect's site.", "With the Fermi level less than 0.14 eV below the conduction-band bottom its energy is below zero, so it would form until it had pushed the Fermi level back.", "The remaining notes are on the crystal's structure and ground state.", "The crystal's relaxation began in space group Pmc2_1 with 8 atoms in the primitive cell, and ended within 0.03 Å of the higher symmetry of space group Pnma.", "At its size, the gap in r²SCAN+rVV10 is typically 20 to 40% too narrow, by our tests, and can be under half the real one."]}, "run_times": {"this_property": ["Our DFT code, r²SCAN single point, 2 runs (8 atoms): 8 s (48 k-points) and 13 s (192 k-points) on 4 vCPUs (AMD EPYC).", "Our DFT code, r²SCAN single point with band energies, 3 runs (8 atoms, 48 k-points): from 11 s (bands at 27 k-points) to 17 s (bands at 50 k-points) on 4 vCPUs (AMD EPYC), summing to 45 s.", "Our DFT code, HSE06 single point with band energies (8 atoms, 72 k-points, bands at 5 k-points): 94 s on 16 vCPUs (AMD EPYC).", "Our DFT code, r²SCAN single point with band energies (8 atoms, 96 k-points, bands at 4 k-points): 16 s on 4 vCPUs (Intel Xeon).", "Our DFT code, r²SCAN DFPT Γ-point phonons, permittivity and Born charges with their ground state (8 atoms, 100 k-points, 440-point k-mesh for the density and further k-points of its own for the field's response): 2.2 min on 16 vCPUs (AMD EPYC).", "pydefect, finite-size charge corrections, 8 runs: 3 s each on 4 vCPUs (AMD EPYC), summing to 24 s.", "Its runs, timed or not, include those on the perfect crystal, and any on an element, but not those behind its hull of competing phases."]}}